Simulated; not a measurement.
{"formula": "Ca3SeF3", "space_group": "R-3", "property": "infrared spectrum", "method": {"name": "r²SCAN, from the harmonic vibrations at Γ and the Born charges", "program": "dft", "known_error": "In our tests of r²SCAN on 200 measured infrared and Raman lines of 41 crystals, half of the frequencies were within 1.6% and nine in ten within 7%, soft ones worst, but no intensity was compared with a measurement."}, "notes": ["By symmetry, the optical modes are 7Ag + 7Eg, seen in Raman spectra alone; and 6Au + 6Eu, seen in infrared spectra alone.", "Only a few kinds of bond are examined in naming a mode's motion, so it may also stretch others.", "The lines are at their harmonic, transverse frequencies. Stability away from Γ wasn't calculated. Intensities are areas, averaged over directions and for a mole of the formula as it's written. A relative one has the largest as 100, and is null where symmetry forbids the line. Brackets give the direction of the field that is absorbed. Only the main shares of the kinetic energy are given.", "The remaining notes are on the crystal's structure and ground state.", "The gap in r²SCAN is typically 20 to 30% too narrow, by our tests."], "caution": "Some of these results are doubtful; see the notes after them.", "structure": {"cell": {"a": 6.837, "c": 19.865}, "sites": [["Ca", "18f", 0.0004, 0.3245, 0.0883], ["Se", "6c", 0, 0, 0.3333], ["F", "18f", -0.0004, 0.6669, 0.1278]], "relaxed_in": "r²SCAN", "starting_structure": "a calculated one from the Alexandria database"}, "values": {"infrared_active_lines": 12, "strongest_line_cm-1": 223, "its_intensity_km_per_mol": 902, "total_intensity_km_per_mol": 2387, "highest_polar_longitudinal_frequency_cm-1": 407, "lines": [{"frequency_cm-1": 118, "symmetry": "Eg", "relative_intensity": null, "raman_active": true, "kinetic_energy": "Ca 87%"}, {"frequency_cm-1": 131, "symmetry": "Ag", "relative_intensity": null, "raman_active": true, "kinetic_energy": "Se 73%, F 16%"}, {"frequency_cm-1": 136, "symmetry": "Eg", "relative_intensity": null, "raman_active": true, "kinetic_energy": "Se 72%, Ca 22%"}, {"frequency_cm-1": 139, "symmetry": "Eu (⊥ c)", "relative_intensity": 21, "raman_active": false, "kinetic_energy": "Ca 54%, Se 31%, F 15%"}, {"frequency_cm-1": 143, "symmetry": "Ag", "relative_intensity": null, "raman_active": true, "kinetic_energy": "F 78%"}, {"frequency_cm-1": 153, "symmetry": "Au (∥ c)", "relative_intensity": 8, "raman_active": false, "kinetic_energy": "Ca 69%, F 25%"}, {"frequency_cm-1": 157, "symmetry": "Au (∥ c)", "relative_intensity": 2, "raman_active": false, "kinetic_energy": "F 64%, Ca 18%, Se 18%", "motion": "stretches Ca–F"}, {"frequency_cm-1": 164, "symmetry": "Eu (⊥ c)", "relative_intensity": 4, "raman_active": false, "kinetic_energy": "F 57%, Se 30%"}, {"frequency_cm-1": 165, "symmetry": "Eg", "relative_intensity": null, "raman_active": true, "kinetic_energy": "Ca 66%, F 29%"}, {"frequency_cm-1": 186, "symmetry": "Eu (⊥ c)", "relative_intensity": 16, "raman_active": false, "kinetic_energy": "Ca 75%, F 21%"}, {"frequency_cm-1": 187, "symmetry": "Ag", "relative_intensity": null, "raman_active": true, "kinetic_energy": "Ca 94%"}, {"frequency_cm-1": 201, "symmetry": "Eg", "relative_intensity": null, "raman_active": true, "kinetic_energy": "F 61%, Ca 29%", "motion": "stretches Ca–F"}, {"frequency_cm-1": 207, "symmetry": "Au (∥ c)", "relative_intensity": 2, "raman_active": false, "kinetic_energy": "Se 43%, Ca 39%, F 18%"}, {"frequency_cm-1": 215, "symmetry": "Ag", "relative_intensity": null, "raman_active": true, "kinetic_energy": "Ca 79%"}, {"frequency_cm-1": 223, "symmetry": "Eu (⊥ c)", "relative_intensity": 100, "raman_active": false, "kinetic_energy": "F 68%, Ca 30%", "motion": "stretches Ca–F"}, {"frequency_cm-1": 226, "symmetry": "Au (∥ c)", "relative_intensity": 0, "raman_active": false, "kinetic_energy": "Ca 97%"}, {"frequency_cm-1": 247, "symmetry": "Eg", "relative_intensity": null, "raman_active": true, "kinetic_energy": "F 60%, Ca 37%", "motion": "stretches Ca–F"}, {"frequency_cm-1": 257, "symmetry": "Eu (⊥ c)", "relative_intensity": 12, "raman_active": false, "kinetic_energy": "Ca 73%, F 25%"}, {"frequency_cm-1": 264, "symmetry": "Au (∥ c)", "relative_intensity": 10, "raman_active": false, "kinetic_energy": "F 96%", "motion": "stretches Ca–F"}, {"frequency_cm-1": 267, "symmetry": "Eg", "relative_intensity": null, "raman_active": true, "kinetic_energy": "Ca 52%, F 45%", "motion": "stretches Ca–F"}, {"frequency_cm-1": 272, "symmetry": "Ag", "relative_intensity": null, "raman_active": true, "kinetic_energy": "Ca 74%, F 26%", "motion": "stretches Ca–F"}, {"frequency_cm-1": 283, "symmetry": "Au (∥ c)", "relative_intensity": 89, "raman_active": false, "kinetic_energy": "F 73%, Ca 26%", "motion": "stretches Ca–F"}, {"frequency_cm-1": 287, "symmetry": "Ag", "relative_intensity": null, "raman_active": true, "kinetic_energy": "F 91%", "motion": "stretches Ca–F"}, {"frequency_cm-1": 308, "symmetry": "Eu (⊥ c)", "relative_intensity": 1, "raman_active": false, "kinetic_energy": "F 92%", "motion": "stretches Ca–F"}, {"frequency_cm-1": 310, "symmetry": "Eg", "relative_intensity": null, "raman_active": true, "kinetic_energy": "F 92%", "motion": "stretches Ca–F"}, {"frequency_cm-1": 314, "symmetry": "Ag", "relative_intensity": null, "raman_active": true, "kinetic_energy": "F 79%, Ca 21%"}]}, "ground_state": {"method": "r²SCAN", "program": "dft", "energy_above_hull_meV_per_atom": 92, "magnetic_order": "none"}, "notes_on_the_results": {"notes": ["The second strongest line, at 283 cm⁻¹, is 89% as strong as the strongest, so a small error could make them change places.", "The Born charges, as means over directions and each element's atoms, are 2.21 for Ca, −1.97 for Se and −1.55 for F. A line's dipole needn't follow from the mean Born charges, since their principal values run from −2.31 to −1.30 for Se and from −2.02 to −1.27 for F."]}, "run_times": {"this_property": ["r²SCAN DFPT Γ-point phonons, permittivity and Born charges with their ground state (14 atoms, 98 k-points, further k-points of its own for the field's response): 2.4 min on 16 vCPUs (Intel Xeon)."]}}